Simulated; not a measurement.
{"molecule": "Ti(NCO)(NMe2)3", "what": "The cross section and rate for the ionisation of tris(dimethylamido)(isocyanato)titanium by electrons, with its polarisability, in the gas", "formula": "C7H18N4OTi", "ligands": {"NCO": "isocyanato", "NMe2": "dimethylamido"}, "about": "Each species is calculated as one molecule in vacuum, in its lowest form found. Molecules are chosen to fill series, and some have never been made.", "series": ["The ions of Ti(NMe2)3X, in the gas", "The ions of Ti(NCO)X3, in the gas", "The ions of Ti(NCO)₄₋ₙ(NMe2)ₙ, in the gas"], "method": {"structure": "The lowest form found of the neutral, a singlet, from starts that the learned potential OrbMol-v2 proposed. It was relaxed in ωB97X-D3(BJ), in PySCF.", "cross_section": "The binary-encounter-Bethe (BEB) model of Kim and Rudd (Phys. Rev. A 50, 3954), a formula with no fitted constant, on the binding and kinetic energies of Hartree–Fock orbitals from PySCF 2.15.1. Those are in def2-TZVP. The level with the largest share (99%) of the orbital that ωB97X-D3(BJ)'s ion lacks is moved to ωB97M-V's vertical ionisation energy, as is any that lies above that, and the others keep Hartree–Fock's energies, which are often too deep. The rates depend strongly on those levels, so they're rougher than the peak. It's the total over all the ions that a collision gives, but leaves out excitation followed by autoionisation. Orbitals of like energies are listed together. Atoms beyond Ne have that basis uncontracted, and SBKJC core potentials, after Huo and Kim (Chem. Phys. Lett. 319, 576). Ionisation from those cores is left out.", "on_G₀W₀'s_levels": "The same sum, on ωB97X-D3(BJ)'s orbitals in that basis, with their binding energies from PySCF's G₀W₀ (density-fitted, by analytic continuation), and with no level moved. Each estimates a band of the photoelectron spectrum, without spin–orbit coupling, though beyond about 20 eV a real band often breaks up into satellites. Levels that DFT puts deeper than 40 eV only keep DFT's energies, and are marked so. A level's make-up is Löwdin's, in the free atoms' orbitals.", "dipole_and_polarisability": "ωB97M-V without its VV10 term, in PySCF, with all electrons in x2c-TZVPPall and diffuse functions. The polarisability is the electronic part alone, from the dipole in small static fields."}, "checks_against_measurements": ["On 1 measured peak cross section of a transition metal's compound, BEB on Hartree–Fock's levels is off by 0.30 Å² (2.0%), but that is too few to judge. BEB on G₀W₀'s levels is off by 9.7%.", "The rates, and the cross sections away from the peak, aren't checked.", "On 23 measured first photoelectron bands of transition metals' compounds (mostly closed shells), G₀W₀ is off by a mean of 0.25 eV (2.6%) and at most 0.7 eV, which passes the limit of 5% that was set beforehand. Their deeper levels aren't checked.", "On 16 measured polarisabilities (of hydrides, halides, three metallocenes and OsO4), ωB97M-V is off by a mean of 0.31 Å³ (3.6%), which passes the limit of 6% that was set beforehand, as do its trends. It had no case like this one, so this counts as unchecked."], "vertical_ionisation_energy_eV": {"ωB97M-V": 8.23, "PBE0-D3(BJ)": 7.94, "r²SCAN-D4": 7.67, "B2GP-PLYP-D3(BJ)": 8.17}, "Hartree–Fock_orbitals_[binding_eV,kinetic_eV,electrons]": [[9.7, 42.8, 6, "moved to the ionisation energy"], [11.4, 48.8, 4], [12.6, 41.8, 2], [13.0, 46.9, 4], [14.2, 33.6, 6], [14.9, 27.5, 6], [16.4, 36.4, 6], [16.6, 41.8, 4], [17.0, 29.3, 6], [17.3, 28.6, 4], [17.4, 43.0, 2], [17.9, 43.8, 2], [19.4, 66.7, 2], [22.6, 40.6, 6], [26.1, 36.9, 6], [32.2, 48.2, 6], [32.7, 58.9, 2], [38.6, 74.4, 2], [52.1, 66.0, 6], [82.5, 37.6, 2], [306.7, 436.0, 14], [422.8, 601.8, 8], [559.8, 794.4, 2]], "BEB_cross_section_Å²": {"10 eV": 0.941, "12 eV": 2.06, "15 eV": 4.31, "20 eV": 10.2, "30 eV": 19.8, "50 eV": 28.3, "70 eV": 30.5, "100 eV": 30.2, "200 eV": 24.5, "500 eV": 14.6, "1000 eV": 8.92}, "its_peak": {"eV": 79, "Å²": 30.7}, "BEB_rate_coefficient_for_Maxwellian_electrons_m³_per_s": {"kT = 2 eV": {"value": 1.1e-15, "with_the_methods'_highest_and_lowest_ionisation_energies": [1.1e-15, 1.6e-15]}, "kT = 3 eV": {"value": 7.1e-15, "with_the_methods'_highest_and_lowest_ionisation_energies": [7.1e-15, 8.8e-15]}, "kT = 5 eV": {"value": 4e-14, "with_the_methods'_highest_and_lowest_ionisation_energies": [4e-14, 4.5e-14]}, "kT = 10 eV": {"value": 2e-13, "with_the_methods'_highest_and_lowest_ionisation_energies": [2e-13, 2.2e-13]}}, "on_G₀W₀'s_levels": {"G₀W₀_levels_[binding_eV,kinetic_eV,electrons,make-up]": [[8.6, 46.2, 6, "64% N 2p"], [10.1, 51.8, 4, "53% N 2p, 34% O 2p"], [11.3, 44.4, 2, "45% N 2p, 22% C 2p"], [11.5, 51.5, 4, "39% N 2p, 20% C 2p"], [13.2, 34.0, 6, "53% C 2p, 33% H 1s"], [14.0, 28.3, 6, "59% C 2p, 38% H 1s"], [14.6, 45.4, 4, "40% O 2p, 38% C 2p"], [14.8, 55.0, 2, "42% N 2p"], [15.0, 38.7, 2, "43% C 2p, 31% N 2p"], [15.4, 32.7, 8, "48% C 2p, 24% N 2p"], [15.7, 28.0, 6, "50% C 2p, 24% H 1s"], [16.1, 39.3, 2, "36% C 2p"], [16.5, 59.5, 2, "33% O 2p, 20% N 2p"], [20.0, 41.7, 6, "32% H 1s, 22% C 2s"], [23.0, 38.2, 6, "47% C 2s, 31% H 1s"], [27.3, 48.5, 6, "42% N 2s, 26% C 2s"], [27.3, 61.5, 2, "44% N 2s, 27% C 2p"], [32.5, 75.6, 2, "56% O 2s"], [44.3, 64.8, 6, "97% Ti 3p", "DFT's"], [69.5, 36.9, 2, "95% Ti 3s", "DFT's"], [280.6, 435.5, 14, "99% C 1s", "DFT's"], [391.7, 601.3, 8, "100% N 1s", "DFT's"], [523.0, 793.8, 2, "100% O 1s", "DFT's"]], "BEB_cross_section_Å²": {"10 eV": 0.617, "12 eV": 1.99, "15 eV": 4.94, "20 eV": 12.3, "30 eV": 23.2, "50 eV": 32.3, "70 eV": 34.5, "100 eV": 33.9, "200 eV": 27.3, "500 eV": 16.2, "1000 eV": 9.86}, "its_peak": {"eV": 77, "Å²": 34.6}, "BEB_rate_coefficient_for_Maxwellian_electrons_m³_per_s": {"kT = 2 eV": 1.1e-15, "kT = 3 eV": 7.6e-15, "kT = 5 eV": 4.6e-14, "kT = 10 eV": 2.4e-13}, "agreement": "Its first level, at 8.59 eV, is 4% above ωB97M-V's vertical ionisation energy. Its peak is 13% above that on Hartree–Fock's levels, and its rate at kT = 3 eV is 7% above theirs."}, "in_ωB97M-V": {"dipole_moment_D": 4.77, "mean_polarisability_Å³": 25.4}, "atoms_in_ωB97X-D3(BJ)_Å": "Ti 0.000 0.000 0.000; O 3.340 -2.570 -1.057; C 2.427 -1.880 -0.768; N 1.503 -1.181 -0.476; C -2.869 -0.988 -0.043; N -1.515 -0.989 0.460; C -1.256 -1.992 1.479; H -3.137 -1.966 -0.490; H -2.986 -0.212 -0.812; H -3.597 -0.782 0.765; H -1.894 -1.839 2.370; H -1.433 -3.015 1.099; H -0.203 -1.944 1.810; C 1.683 1.811 1.269; N 0.438 1.085 1.454; C -0.185 1.292 2.741; H 1.530 2.905 1.343; H 2.442 1.517 2.017; H 2.108 1.602 0.271; H -1.114 0.707 2.808; H -0.440 2.357 2.897; H 0.483 0.985 3.569; C -0.551 2.548 -1.557; N -0.454 1.111 -1.429; C -0.689 0.383 -2.664; H 0.175 2.939 -2.295; H -1.561 2.853 -1.890; H -0.353 3.026 -0.587; H -1.707 0.568 -3.057; H 0.040 0.663 -3.448; H -0.589 -0.704 -2.498", "run_times": ["ωB97X-D3(BJ) relaxations of a neutral species, with its vibrations, and its single points in four functionals and with spin–orbit coupling, and its ions at that structure, its Hartree–Fock orbitals and its dipole in small fields, in PySCF (31 atoms): 2,715 s on 16 vCPUs (Intel Xeon).", "ωB97X-D3(BJ) single points of a neutral and its cation, with the neutral's Hartree–Fock orbitals and G0W0 levels, in PySCF (31 atoms): 669 s on 16 vCPUs (AMD EPYC)."]}